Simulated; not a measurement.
{"material": "amorphous Si₂Ta₂O₉ on monolayer MoTe₂", "family": "amorphous insulators on monolayer channels", "design": {"channel": "MoTe2", "host": "Si", "guest": "Ta", "share": 0.5, "nitrogen": 0}, "what": "one periodic stack of amorphous Si₂Ta₂O₉ and monolayer MoTe₂, with two interfaces", "formula": "Mo12Ta22H8O103Si22Te24", "method": "A stack is periodic, with one perfect trigonal prismatic sheet of 12 formula units between the two faces of a film of the insulator. The film was melted and quenched alone by the learned potential PET-MAD, with every mass set to 25 u, and four hydrogens on each face, which extra anions balance (two H₂O in an oxide). Restraints kept it within 21 Å, the anions apart, and each hydrogen on an anion near its face. That potential, with D3's dispersion, laid the sheet on the film and set the stack's height. Then r²SCAN+rVV10 relaxed its atoms for up to about eight steps at Γ, and r²SCAN at one other k-point lined up the sheet and the film's middle by the potentials at their atoms. The insulator's edges are medians over 6 cells of the glass alone, which PET-MAD quenched and r²SCAN relaxed. They are from PBE0 with 1/ε∞ of exact exchange, in one snapshot of PET-MAD's zero-point and 300 K vibrations. The sheet is cut from the 2H crystal, as r²SCAN+rVV10 relaxes that. Its edges are the free sheet's in HSE06, each moved as spin–orbit coupling moves r²SCAN's. The code is our DFT code, but for the crystal, the spin–orbit shifts and the glass's ε∞, which are VASP's.", "check_against_measurements": {"summary": "This method failed its check, against 20 barriers for holes by photoemission on MoS₂ and WS₂ of one or more layers. A change of insulator was 1.31 eV off (root mean square), where 0.5 was allowed and predicting no change gives 1.28. The values were 1.0 eV off, and the worst, one each of TiO₂ and ZnO, 2.5 eV. Three changes of channel on silica were 0.95 eV off, against 0.57. Six conduction edges by internal photoemission were from 0.4 eV too low to 1.4 eV too high. These figures are from before hydrogen was tethered to the anions in the melt. The channel's gap, which the barrier for electrons subtracts, is unchecked, as are the density, the permittivity and the bonds.", "properties": {}}, "caveats": ["The barriers rest on the dipoles of the film's faces, which the potential and the assumed amount of hydrogen set, and the standard errors leave that out. The potential feels no long-range field, and nothing keeps a film unpolarised. So a stack's barriers are for the film's middle, between faces whose own can differ by 2 eV. An insulator that is grown on a sheet may meet it quite differently, and its screening of the sheet's gap isn't included.", "A stack has a gap if r²SCAN gives it over 0.3 eV at its one k-point. The others are averaged in, and the mean is unsound if they are the majority.", "By our own rule, a cell is partly crystallised if its cations' strongest Bragg peak is over half a perfect crystal's. Glassy ones have 0.15 to 0.4 of it, and some lie between.", "The hybrid's gaps of these glasses can miss those of real films by about 2 eV either way. Silica's is 9.9 eV against a measured 8.9 (Afanas'ev and Stesmans, 2000).", "The quick quench leaves defects in some films, such as molecules of water, or silicon with under four anions."], "against_photoemission": "This very pair wasn't compared. In the check's SiO₂ on multilayer MoTe₂, the insulator's conduction edge over the channel's valence edge is 0.28 eV below one group's measured value. This design may miss by another amount.", "this_stack": {"electron_barrier_ev": -0.095, "hole_barrier_ev": 5.48, "r2scan_gap_at_one_k_point_ev": 0.296}, "mean_of_all_stacks": {"electron_barrier_ev": 0.762, "hole_barrier_ev": 4.623, "percent_with_a_gap": 93.75}, "partly_crystallised": false, "strongest_bragg_peak_of_the_cations": 0.257, "closest_pair_across_without_hydrogen": {"atoms": "Te–O", "angstrom": 2.9}, "hydrogens_on_no_anion": 0, "quench_ps": 13.8, "structure_from_learned_potential": {"lattice_angstrom": [[12.271, 0.0, 0.0], [-6.135, 10.627, 0.0], [0.0, 0.0, 26.722]], "sites_fractional": [["Mo", 0.1824, 0.6613, 0.0751], ["Te", 0.8503, 0.328, 0.0086], ["Te", 0.8502, 0.3288, 0.1443], ["Mo", 0.3494, 0.9941, 0.0743], ["Te", 0.0151, 0.6605, 0.008], ["Te", 0.0168, 0.6623, 0.1424], ["Mo", 0.1814, 0.1628, 0.0758], ["Te", 0.8481, 0.8288, 0.0076], ["Te", 0.8492, 0.828, 0.1424], ["Mo", 0.3499, 0.4953, 0.0759], ["Te", 0.0157, 0.1633, 0.0087], ["Te", 0.0153, 0.1622, 0.1443], ["Mo", 0.5183, 0.8274, 0.0731], ["Te", 0.1827, 0.494, 0.0097], ["Te", 0.1824, 0.4952, 0.1436], ["Mo", 0.5154, 0.3276, 0.0756], ["Te", 0.1813, 0.9955, 0.008], ["Te", 0.1823, 0.9948, 0.1414], ["Mo", 0.6826, 0.6611, 0.075], ["Te", 0.3489, 0.3283, 0.0085], ["Te", 0.3484, 0.3281, 0.1431], ["Mo", 0.8502, 0.9962, 0.0755], ["Te", 0.5158, 0.6592, 0.0067], ["Te", 0.5165, 0.6626, 0.1421], ["Mo", 0.6833, 0.1628, 0.0761], ["Te", 0.3484, 0.8268, 0.0069], ["Te", 0.3544, 0.8271, 0.1391], ["Mo", 0.8497, 0.4942, 0.0757], ["Te", 0.5172, 0.1621, 0.0079], ["Te", 0.514, 0.1596, 0.1426], ["Mo", 0.0149, 0.8277, 0.0749], ["Te", 0.6828, 0.4938, 0.0083], ["Te", 0.6825, 0.4945, 0.1427], ["Mo", 0.0154, 0.3281, 0.0769], ["Te", 0.6835, 0.9974, 0.0083], ["Te", 0.6823, 0.9941, 0.1423], ["Ta", 0.6549, 0.9703, 0.5719], ["O", 0.4789, 0.7408, 0.7009], ["Si", 0.6254, 0.4267, 0.8047], ["O", 0.4973, 0.0895, 0.6728], ["Ta", 0.2734, 0.231, 0.7494], ["Si", 0.8152, 0.3123, 0.7114], ["O", 0.6042, 0.4592, 0.5511], ["O", 0.8193, 0.2243, 0.8668], ["Ta", 0.0602, 0.07, 0.4919], ["Si", 0.8231, 0.042, 0.3434], ["O", 0.8355, 0.0196, 0.9161], ["Si", 0.9807, 0.889, 0.8391], ["O", 0.563, 0.0808, 0.5796], ["Ta", 0.8235, 0.1549, 0.458], ["O", 0.2091, 0.0531, 0.5094], ["O", 0.1033, 0.0994, 0.7346], ["O", 0.0255, 0.3525, 0.2471], ["O", 0.9055, 0.9608, 0.825], ["O", 0.481, 0.2239, 0.5161], ["O", 0.8471, 0.1333, 0.3905], ["O", 0.4457, 0.9114, 0.2912], ["O", 0.1551, 0.5191, 0.4257], ["Si", 0.191, 0.8654, 0.3766], ["O", 0.76, 0.4791, 0.483], ["O", 0.4372, 0.7971, 0.7929], ["O", 0.8452, 0.9274, 0.3653], ["O", 0.7014, 0.5204, 0.2982], ["O", 0.6559, 0.5421, 0.6985], ["O", 0.7772, 0.4776, 0.3859], ["O", 0.8489, 0.5576, 0.5737], ["O", 0.9623, 0.3588, 0.7096], ["O", 0.4523, 0.5946, 0.7797], ["O", 0.5947, 0.5343, 0.3826], ["Ta", 0.202, 0.5739, 0.5908], ["O", 0.2992, 0.0072, 0.392], ["O", 0.5499, 0.3141, 0.3506], ["O", 0.6725, 0.3465, 0.8383], ["Ta", 0.1454, 0.6483, 0.4586], ["O", 0.9208, 0.8901, 0.4816], ["O", 0.3647, 0.6938, 0.61], ["O", 0.2148, 0.3316, 0.7779], ["O", 0.83, 0.6929, 0.4251], ["Ta", 0.3133, 0.9887, 0.6816], ["O", 0.5203, 0.4514, 0.8301], ["O", 0.0766, 0.4563, 0.7924], ["O", 0.3492, 0.4499, 0.3717], ["Si", 0.4084, 0.6847, 0.7537], ["O", 0.1381, 0.2931, 0.4048], ["O", 0.7924, 0.4296, 0.7101], ["O", 0.7432, 0.2218, 0.7589], ["Si", 0.321, 0.9219, 0.2797], ["O", 0.3614, 0.072, 0.2866], ["O", 0.0215, 0.2116, 0.8467], ["Ta", 0.6066, 0.2108, 0.63], ["Ta", 0.41, 0.1483, 0.3504], ["O", 0.2984, 0.2169, 0.3602], ["O", 0.9366, 0.9429, 0.6572], ["Si", 0.8346, 0.5656, 0.435], ["Si", 0.5397, 0.3971, 0.7013], ["O", 0.2633, 0.0227, 0.617], ["O", 0.3397, 0.8453, 0.6705], ["O", 0.0792, 0.9042, 0.7922], ["O", 0.3351, 0.4816, 0.4796], ["Si", 0.6569, 0.4621, 0.3539], ["Ta", 0.9292, 0.8744, 0.4122], ["O", 0.6744, 0.0132, 0.8274], ["O", 0.3166, 0.4661, 0.8572], ["Ta", 0.5935, 0.1603, 0.5093], ["O", 0.8756, 0.7762, 0.7418], ["O", 0.3241, 0.1372, 0.7055], ["O", 0.6957, 0.2183, 0.4547], ["O", 0.108, 0.445, 0.8937], ["O", 0.0512, 0.7777, 0.5818], ["Ta", 0.0117, 0.9253, 0.7156], ["Si", 0.733, 0.4569, 0.5418], ["O", 0.9009, 0.6677, 0.6594], ["Ta", 0.4852, 0.9142, 0.8455], ["Si", 0.9018, 0.919, 0.5977], ["O", 0.8342, 0.7683, 0.5876], ["Ta", 0.2559, 0.9827, 0.8147], ["O", 0.1648, 0.2923, 0.3073], ["O", 0.5528, 0.6542, 0.8728], ["O", 0.5226, 0.093, 0.8447], ["O", 0.2065, 0.7557, 0.4029], ["O", 0.3979, 0.3729, 0.7087], ["Si", 0.4363, 0.7984, 0.6555], ["O", 0.47, 0.9937, 0.4813], ["O", 0.6837, 0.9699, 0.4468], ["Si", 0.9073, 0.692, 0.6007], ["Si", 0.0642, 0.3729, 0.4052], ["Ta", 0.5267, 0.8361, 0.4499], ["Si", 0.5401, 0.9672, 0.3398], ["Ta", 0.6905, 0.2044, 0.8266], ["Ta", 0.085, 0.5295, 0.7271], ["O", 0.0053, 0.6176, 0.7399], ["O", 0.7319, 0.1164, 0.5272], ["O", 0.9214, 0.1354, 0.3022], ["O", 0.5363, 0.6918, 0.4369], ["Si", 0.4594, 0.5426, 0.8356], ["Si", 0.2643, 0.3795, 0.5239], ["Ta", 0.4604, 0.5145, 0.4252], ["O", 0.8989, 0.7491, 0.8598], ["O", 0.2147, 0.4369, 0.569], ["O", 0.07, 0.048, 0.4231], ["O", 0.5616, 0.3415, 0.7544], ["O", 0.3139, 0.9544, 0.7573], ["O", 0.3649, 0.349, 0.5507], ["O", 0.0181, 0.3672, 0.348], ["O", 0.1408, 0.6041, 0.2503], ["O", 0.1521, 0.2479, 0.5057], ["Si", 0.0287, 0.2896, 0.2975], ["O", 0.0328, 0.9926, 0.5667], ["O", 0.2561, 0.8617, 0.2268], ["Ta", 0.1833, 0.9348, 0.5588], ["O", 0.0508, 0.8423, 0.3829], ["O", 0.4876, 0.3982, 0.4626], ["O", 0.8022, 0.9659, 0.5859], ["O", 0.2083, 0.8429, 0.3184], ["O", 0.6982, 0.3139, 0.5603], ["O", 0.3471, 0.7576, 0.4803], ["O", 0.5336, 0.0908, 0.3566], ["Si", 0.2337, 0.3044, 0.3596], ["O", 0.2611, 0.6175, 0.7378], ["O", 0.4983, 0.8459, 0.901], ["O", 0.7536, 0.2337, 0.6592], ["O", 0.9196, 0.1015, 0.492], ["O", 0.5695, 0.9055, 0.633], ["O", 0.7538, 0.5565, 0.7914], ["O", 0.1264, 0.887, 0.6921], ["Ta", 0.8494, 0.0726, 0.8554], ["Si", 0.3372, 0.877, 0.5031], ["O", 0.1376, 0.6064, 0.5333], ["Ta", 0.825, 0.6009, 0.723], ["O", 0.9575, 0.324, 0.4488], ["O", 0.3272, 0.9024, 0.5613], ["O", 0.3127, 0.8985, 0.856], ["O", 0.1918, 0.8356, 0.4893], ["O", 0.9792, 0.5996, 0.4472], ["O", 0.5635, 0.8485, 0.5277], ["O", 0.4813, 0.864, 0.3857], ["O", 0.1082, 0.9678, 0.876], ["O", 0.5579, 0.3275, 0.6514], ["Ta", 0.1415, 0.3802, 0.8342], ["O", 0.1137, 0.5476, 0.6496], ["Si", 0.4811, 0.3566, 0.5206], ["O", 0.3076, 0.1574, 0.8073], ["O", 0.6772, 0.9863, 0.3255], ["H", 0.2061, 0.769, 0.2299], ["H", 0.0961, 0.509, 0.2474], ["H", 0.7764, 0.5228, 0.2862], ["H", 0.1503, 0.6176, 0.2859], ["H", 0.1072, 0.9639, 0.9122], ["H", 0.837, 0.6826, 0.8382], ["H", 0.5301, 0.7147, 0.8853], ["H", 0.1716, 0.5092, 0.9146]]}, "structure_after_r2scan": {"lattice_angstrom": [[12.271, 0.0, 0.0], [-6.135, 10.627, 0.0], [0.0, 0.0, 26.722]], "sites_fractional": [["Mo", 0.2255, 0.7247, 0.0716], ["Te", 0.8928, 0.3833, 0.0025], ["Te", 0.8921, 0.3835, 0.1397], ["Mo", 0.3977, 0.0526, 0.0702], ["Te", 0.0584, 0.7164, 0.0025], ["Te", 0.0552, 0.7157, 0.1384], ["Mo", 0.2253, 0.2221, 0.0706], ["Te", 0.8919, 0.8831, 0.0031], ["Te", 0.8922, 0.8844, 0.1384], ["Mo", 0.3999, 0.5506, 0.0715], ["Te", 0.0589, 0.2181, 0.0025], ["Te", 0.0587, 0.2171, 0.1396], ["Mo", 0.5588, 0.88, 0.0693], ["Te", 0.2286, 0.5538, 0.0088], ["Te", 0.2266, 0.5515, 0.137], ["Mo", 0.5538, 0.379, 0.0705], ["Te", 0.2242, 0.05, 0.0052], ["Te", 0.2254, 0.0502, 0.1361], ["Mo", 0.7261, 0.7197, 0.0707], ["Te", 0.3921, 0.3841, 0.0024], ["Te", 0.392, 0.3825, 0.1394], ["Mo", 0.8968, 0.0518, 0.0703], ["Te", 0.5608, 0.7156, 0.0023], ["Te", 0.5615, 0.7187, 0.139], ["Mo", 0.7254, 0.2226, 0.0709], ["Te", 0.3927, 0.8848, 0.0029], ["Te", 0.4003, 0.8875, 0.1365], ["Mo", 0.8955, 0.5488, 0.0704], ["Te", 0.5597, 0.2182, 0.0021], ["Te", 0.5587, 0.2177, 0.139], ["Mo", 0.0539, 0.8785, 0.0707], ["Te", 0.7252, 0.549, 0.0045], ["Te", 0.7251, 0.5489, 0.1364], ["Mo", 0.0538, 0.3787, 0.0715], ["Te", 0.7258, 0.0536, 0.0046], ["Te", 0.7266, 0.0513, 0.1363], ["Ta", 0.6485, 0.9591, 0.5739], ["O", 0.4717, 0.7265, 0.6997], ["Si", 0.6069, 0.4059, 0.8045], ["O", 0.492, 0.0789, 0.675], ["Ta", 0.2742, 0.2257, 0.7506], ["Si", 0.8029, 0.2958, 0.7119], ["O", 0.5911, 0.4449, 0.5505], ["O", 0.7926, 0.2001, 0.8643], ["Ta", 0.0494, 0.0551, 0.4943], ["Si", 0.8166, 0.0303, 0.3457], ["O", 0.8265, 0.0032, 0.9098], ["Si", 0.9884, 0.8935, 0.8404], ["O", 0.5537, 0.07, 0.5806], ["Ta", 0.8162, 0.1419, 0.4607], ["O", 0.1986, 0.041, 0.5118], ["O", 0.105, 0.0947, 0.7351], ["O", 0.0126, 0.3459, 0.2514], ["O", 0.9065, 0.9544, 0.8198], ["O", 0.4689, 0.2081, 0.5172], ["O", 0.8447, 0.1189, 0.3945], ["O", 0.4408, 0.8996, 0.2932], ["O", 0.1471, 0.5069, 0.4276], ["Si", 0.1859, 0.8549, 0.3768], ["O", 0.7474, 0.4668, 0.4824], ["O", 0.4122, 0.7667, 0.7908], ["O", 0.8386, 0.9144, 0.3658], ["O", 0.6869, 0.5217, 0.301], ["O", 0.6494, 0.5311, 0.6984], ["O", 0.7664, 0.4641, 0.3856], ["O", 0.8365, 0.5474, 0.5728], ["O", 0.9504, 0.3403, 0.7135], ["O", 0.4441, 0.5746, 0.7764], ["O", 0.5846, 0.5202, 0.3865], ["Ta", 0.1878, 0.5589, 0.5919], ["O", 0.2925, 0.9965, 0.3928], ["O", 0.5413, 0.3036, 0.3485], ["O", 0.6444, 0.3173, 0.8368], ["Ta", 0.1352, 0.6349, 0.4599], ["O", 0.914, 0.8753, 0.4826], ["O", 0.3502, 0.6799, 0.6109], ["O", 0.2149, 0.3209, 0.782], ["O", 0.8233, 0.6808, 0.4253], ["Ta", 0.3055, 0.9776, 0.6841], ["O", 0.503, 0.4322, 0.83], ["O", 0.0747, 0.4534, 0.7948], ["O", 0.3402, 0.439, 0.3735], ["Si", 0.3957, 0.6606, 0.7506], ["O", 0.1321, 0.2813, 0.4074], ["O", 0.7798, 0.4123, 0.7107], ["O", 0.725, 0.2014, 0.7576], ["Si", 0.3149, 0.9064, 0.2795], ["O", 0.3538, 0.0572, 0.2877], ["O", 0.0029, 0.2004, 0.8403], ["Ta", 0.5978, 0.1987, 0.6315], ["Ta", 0.4024, 0.1363, 0.3499], ["O", 0.2894, 0.2049, 0.3611], ["O", 0.9306, 0.9328, 0.6618], ["Si", 0.8244, 0.5515, 0.4344], ["Si", 0.53, 0.3881, 0.6994], ["O", 0.2553, 0.0097, 0.6184], ["O", 0.332, 0.8337, 0.6725], ["O", 0.0846, 0.9025, 0.7938], ["O", 0.3235, 0.4674, 0.4823], ["Si", 0.6458, 0.4514, 0.3542], ["Ta", 0.9227, 0.8619, 0.4126], ["O", 0.6509, 0.9929, 0.8247], ["O", 0.3102, 0.4669, 0.8573], ["Ta", 0.5842, 0.1481, 0.5108], ["O", 0.8733, 0.7614, 0.7445], ["O", 0.3232, 0.1285, 0.7058], ["O", 0.6866, 0.2034, 0.456], ["O", 0.093, 0.411, 0.8979], ["O", 0.0409, 0.7646, 0.5843], ["Ta", 0.0082, 0.9174, 0.7208], ["Si", 0.7211, 0.4447, 0.5414], ["O", 0.8914, 0.6475, 0.6609], ["Ta", 0.462, 0.8839, 0.8433], ["Si", 0.8937, 0.9072, 0.6027], ["O", 0.8245, 0.7567, 0.5923], ["Ta", 0.2648, 0.9784, 0.8186], ["O", 0.1545, 0.2823, 0.3097], ["O", 0.5557, 0.6479, 0.8663], ["O", 0.4852, 0.062, 0.8353], ["O", 0.1985, 0.7458, 0.4057], ["O", 0.3877, 0.3642, 0.7046], ["Si", 0.4255, 0.7847, 0.6556], ["O", 0.4608, 0.9785, 0.4835], ["O", 0.6732, 0.9588, 0.4486], ["Si", 0.8964, 0.678, 0.603], ["Si", 0.0565, 0.3593, 0.408], ["Ta", 0.5158, 0.8251, 0.4517], ["Si", 0.5318, 0.9561, 0.3419], ["Ta", 0.6629, 0.1757, 0.8239], ["Ta", 0.073, 0.5121, 0.7277], ["O", 0.9939, 0.6009, 0.7414], ["O", 0.7228, 0.1054, 0.5293], ["O", 0.9129, 0.1248, 0.3049], ["O", 0.5241, 0.6796, 0.4395], ["Si", 0.4508, 0.531, 0.8343], ["Si", 0.2518, 0.3648, 0.5263], ["Ta", 0.4492, 0.502, 0.4272], ["O", 0.9084, 0.7567, 0.8646], ["O", 0.2026, 0.4223, 0.5713], ["O", 0.0605, 0.037, 0.4253], ["O", 0.5421, 0.3266, 0.7528], ["O", 0.3049, 0.9407, 0.7583], ["O", 0.3509, 0.3306, 0.5523], ["O", 0.006, 0.3526, 0.3521], ["O", 0.1259, 0.5983, 0.257], ["O", 0.1375, 0.2336, 0.5082], ["Si", 0.0185, 0.2801, 0.2999], ["O", 0.0217, 0.9783, 0.5694], ["O", 0.254, 0.847, 0.2268], ["Ta", 0.1727, 0.9212, 0.561], ["O", 0.0456, 0.8328, 0.3835], ["O", 0.4699, 0.3792, 0.4633], ["O", 0.795, 0.9551, 0.5901], ["O", 0.203, 0.8297, 0.3194], ["O", 0.6892, 0.3026, 0.5595], ["O", 0.3365, 0.7437, 0.4827], ["O", 0.5262, 0.0805, 0.3586], ["Si", 0.2253, 0.2926, 0.361], ["O", 0.2506, 0.5889, 0.7312], ["O", 0.4851, 0.8205, 0.8977], ["O", 0.7467, 0.2201, 0.6587], ["O", 0.9056, 0.083, 0.4963], ["O", 0.5579, 0.8943, 0.6334], ["O", 0.7375, 0.5333, 0.7915], ["O", 0.1182, 0.8774, 0.6937], ["Ta", 0.835, 0.0578, 0.8503], ["Si", 0.3268, 0.8629, 0.5057], ["O", 0.1259, 0.5937, 0.5341], ["Ta", 0.817, 0.5872, 0.726], ["O", 0.9523, 0.3104, 0.453], ["O", 0.3174, 0.8873, 0.5639], ["O", 0.293, 0.8679, 0.8574], ["O", 0.182, 0.8242, 0.492], ["O", 0.9685, 0.5842, 0.4473], ["O", 0.5573, 0.8369, 0.5299], ["O", 0.4698, 0.8525, 0.3879], ["O", 0.1164, 0.9762, 0.8762], ["O", 0.5491, 0.3168, 0.6501], ["Ta", 0.1327, 0.37, 0.8362], ["O", 0.0945, 0.5281, 0.6494], ["Si", 0.4666, 0.3399, 0.5213], ["O", 0.3097, 0.1519, 0.8069], ["O", 0.6697, 0.9752, 0.3303], ["H", 0.203, 0.7542, 0.23], ["H", 0.0906, 0.5055, 0.2528], ["H", 0.7373, 0.5058, 0.2779], ["H", 0.0913, 0.6043, 0.2887], ["H", 0.1198, 0.9805, 0.9128], ["H", 0.8191, 0.7067, 0.8582], ["H", 0.5335, 0.7019, 0.8853], ["H", 0.1458, 0.4715, 0.923]]}, "definitions": "The barrier for holes is the channel's valence edge less the insulator's, and that for electrons is the insulator's conduction edge less the channel's. By our own rule, the glass's valence edge passes over one filled level for every 20 anions, which in oxides usually puts it 0.2 to 0.7 eV under the highest, and with nitrogen can put it further. Its conduction edge passes over up to as many empty levels that are spread over fewer than ten atoms.", "run_times": ["r²SCAN and HSE06 on the channel in our DFT code, 2 runs (3 to 12 atoms): 17 to 235 s each on 16 vCPUs (AMD EPYC, Intel Xeon).", "melt, quench and vibrations of the glass with PET-MAD, 6 runs (104 atoms): 1,718 to 2,191 s each on 4 vCPUs (AMD EPYC).", "r²SCAN relaxation of the glass in our DFT code, 6 runs (104 atoms): 182 to 539 s each on 16 vCPUs (AMD EPYC, Intel Xeon).", "levels of the glass in our DFT code, once with HSE06 and twice with dielectric-dependent PBE0, 6 runs (104 atoms): 229 to 577 s each on 16 vCPUs (AMD EPYC, Intel Xeon).", "melt and quench of the film with PET-MAD, 16 runs (155 atoms): 921 to 2,681 s each on 4 vCPUs (AMD EPYC, Intel Xeon).", "relaxation of the sheet on the film with PET-MAD and D3, 16 runs (191 atoms): 321 to 770 s each on 4 vCPUs (AMD EPYC, Intel Xeon).", "r²SCAN+rVV10 relaxation of the stack in our DFT code, 16 runs (191 atoms): 99 to 500 s each on 16 vCPUs (AMD EPYC, Intel Xeon)."]}